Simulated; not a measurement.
{"what": "The passage of one Pb atom through graphene with no defect.", "series": ["Metals through graphene with no defect (the metal changes)", "Pb through openings in graphene (the opening changes)", "Pb through sheets with no defect (the sheet changes)"], "method": "Plane-wave PAW DFT in our DFT code, with a smooth cutoff about 390 eV, Gaussian smearing of 0.05 eV, a dipole correction and a search for lower electronic states at each minimum and top. Structures, and every value that names no other method, are from r²SCAN+rVV10 on a shifted 2×2 k-mesh, at its own lattice constant. The values of HSE06+rVV10, rev-vdW-DF2, RPBE are single points at those structures, and not their own minima or saddles. HSE06's rVV10 has our DFT code's own fitted damping. RPBE has no dispersion. Each value under energies includes the change that r²SCAN+rVV10 gave on a shifted 4×4 k-mesh. The periodic cell is neutral, with one guest, and the sheet free-standing, with no substrate, metal film or field. Energies are static, with no zero-point or thermal terms, and with collinear spin and no spin–orbit coupling.", "search": "The learned potential PET-MAD-S 1.6 proposed the structures: it dropped the atom on up to ten spots of each face (or of one, where they're alike) and put it at 16 random places in the sheet, all within 2.3 Å of the cell's middle, and relaxed 7 ways through, of which 1 had its minima relaxed in DFT. The minima and tops given here were then relaxed in r²SCAN+rVV10, with every atom free and the cell fixed, the tops by a climbing elastic band. The atom was also dropped on any of the usual sites that those lacked in r²SCAN+rVV10 itself. The path is the lowest over all those hops, which may be joined through copies by symmetry. Hops that looked far lower than the highest weren't climbed. No path was tried on which the atom stays behind in place of one of the sheet's, so a lower route may exist.", "lab_check": "The barriers are unchecked, as we found no measured one for a metal's passage through a known opening. Against related measurements, mostly on supported sheets or bulk crystals, r²SCAN+rVV10 missed two of our marks. Taking a top under the free atom's energy plus 0.3 eV as passable, it gave 4 of 5 reported outcomes (3 of them inferred with DFT's help), but not the only one that was blocked, Au at bilayer silica. For K on graphene it gave a binding 46% (0.46 eV) stronger, and a height just over 7% lower, than those on graphite, against marks of 25% and 7%. It met our marks on 6 bond lengths in graphene's holes (1.2% off on average; 4 are EXAFS fits of N-doped carbon powders) and on adatoms' sites and magnetism (5 of 6 right, but not Co's site).", "known_errors": "The search can miss a lower path or minimum. A second one, with other random starts and twice the effort, moved 5 of 58 random cases' barriers by over 0.1 eV: one down by 0.4 eV (53%), and four up by 8 to 14%. Another learned potential led DFT to a barrier over 0.1 eV lower in 2 of 27 (by 4 to 5%), and to such a deeper minimum in 1 of 28 (by 7% of its binding). Cells about twice as large moved 10 barriers by 0.05 eV on average (1.5% of their mean, but 45% of the smallest), and their binding energies by up to 7%, though the cases that depend most on the k-mesh weren't among them. In 4 cases VASP, on the same structures, differed by up to 0.02 eV in the barrier (at most 8%) and up to 0.13 eV in the binding energy (29% of that one).", "definitions": "A minimum counts if the guest has pulled none of the sheet's atoms from its place, or else only where no other was found. A landing is the lowest such one that an atom dropped from that side relaxed into, which can lie within the sheet, or at which the proposed paths stopped at over 0.5 Å from the middle on that side, if the way from there has the same top. A barrier is the path's top over that landing, so it leaves out the energy to get away again afterwards. The binding energy is the free atom's and the empty sheet's, less that of the deepest minimum that counts, which needn't lie on the path. A height is over the sheet's middle plane, as that lies about the atom. The solid metal is fcc Pb.", "empty_sheet": {"cell": "C72", "unstrained_lattice_constant_A": 2.455, "faces_are_alike": true, "widest_straight_channel_radius_to_the_nuclei_A": 1.42, "buckling_A": 0.02, "cell_moment_muB": {"r²SCAN+rVV10": 0.0, "HSE06+rVV10": 0.0, "rev-vdW-DF2": 0.0, "RPBE": 0.0}, "work_function_of_the_upper_face_eV": 4.26}, "free_atom_moment_muB": {"r²SCAN+rVV10": 2.0, "HSE06+rVV10": 2.0, "rev-vdW-DF2": 2.0, "RPBE": 2.0}, "energies": {"barrier_from_above_eV": {"r²SCAN+rVV10": 13.05, "HSE06+rVV10": 13.3, "rev-vdW-DF2": 12.59, "RPBE": 12.48}, "binding_energy_eV": {"r²SCAN+rVV10": 0.47, "HSE06+rVV10": 0.46, "rev-vdW-DF2": 0.47, "RPBE": -0.03}, "top_over_the_free_atom_eV": {"r²SCAN+rVV10": 12.58, "HSE06+rVV10": 12.84, "rev-vdW-DF2": 12.12, "RPBE": 12.51}, "deepest_minimum_over_the_solid_metal_eV": {"r²SCAN+rVV10": 2.63}, "top_over_the_solid_metal_eV": {"r²SCAN+rVV10": 15.68}}, "agreement": {"barrier_from_above": "The 4 functionals span 0.82 eV (6% of r²SCAN+rVV10's value), and agree on the sign.", "binding_energy": "The 4 functionals span 0.50 eV (106% of r²SCAN+rVV10's value), and differ in sign.", "top_over_the_free_atom": "The 4 functionals span 0.72 eV (6% of r²SCAN+rVV10's value), and agree on the sign."}, "rates": {"about": "log₁₀ of the passages a second of an atom at the upper landing, by Arrhenius's law with an assumed, and not calculated, attempt frequency of 10¹³ per second. It leaves out getting away on the far side, and the atom's leaving by easier ways.", "at_100_C": {"r²SCAN+rVV10": -163.3, "HSE06+rVV10": -166.6, "rev-vdW-DF2": -157.0, "RPBE": -155.6, "spread_in_decades": 11.1}, "at_400_C": {"r²SCAN+rVV10": -84.7, "HSE06+rVV10": -86.6, "rev-vdW-DF2": -81.3, "RPBE": -80.4, "spread_in_decades": 6.1}}, "landing_from_above": {"height_A": 2.9, "nearest_neighbours_A": {"C": [2.88]}, "guest_hirshfeld_moment_muB": 1.67, "guest_bader_charge_e": 0.1, "largest_move_of_a_sheet_atom_A": 0.05, "cell_moment_muB": {"r²SCAN+rVV10": 2.0, "HSE06+rVV10": 2.0, "rev-vdW-DF2": 2.0, "RPBE": 2.0}, "work_function_of_the_upper_face_eV": 3.94}, "top_of_the_path": {"height_A": -0.08, "nearest_neighbours_A": {"C": [2.05, 2.05, 2.21, 2.21]}, "guest_hirshfeld_moment_muB": 0.17, "guest_bader_charge_e": 1.27, "sheet_bonds_opened": ["C–C from 1.42 to 3.59 Å", "C–C from 1.42 to 3.59 Å"], "largest_move_of_a_sheet_atom_A": 2.45, "cell_moment_muB": {"r²SCAN+rVV10": 2.0, "HSE06+rVV10": 2.0, "rev-vdW-DF2": 1.81, "RPBE": 1.88}, "work_function_of_the_upper_face_eV": 4.21, "energy_of_bending_the_sheet_alone_eV": 14.57}, "path": {"about": "From above to below, in r²SCAN+rVV10, without the finer mesh. Energies count from the landing from above, and the images' include the smearing's entropy.", "steps": [{"minimum_eV": 0.0, "height_A": 2.9, "nearest_neighbours_A": {"C": [2.88]}}, {"hop": "climbed", "top_eV": 13.06, "images_height_A": [2.9, 2.76, 2.05, 1.97, -0.08, -1.95, -2.42, -3.0, -2.9], "images_eV": [0.0, 0.48, 4.68, 8.27, 13.06, 9.68, 4.36, 0.25, 0.0], "images_cell_moment_muB": [2.0, 2.0, 0.0, 0.0, 2.0, 0.0, 0.0, 2.0, 2.0]}, {"minimum_eV": 0.0, "height_A": -2.9, "nearest_neighbours_A": {"C": [2.88]}}]}, "structures": {"about": "Cartesian positions in Å, from r²SCAN+rVV10, of the guest and of 24 of the sheet's atoms about its way.", "cell": [[14.728, 0.0, 0.0], [-7.364, 12.755, 0.0], [0.0, 0.0, 14.0]], "empty": ["C 0.00 1.42 0.00", "C 1.23 0.71 0.01", "C -1.23 3.54 0.00", "C 0.00 2.83 0.00", "C 2.45 -2.83 0.00", "C 1.23 -0.71 0.01", "C 2.45 -1.42 0.01", "C 2.45 1.42 0.01", "C 3.68 0.71 0.01", "C 1.23 3.54 0.00", "C 2.45 2.83 0.01", "C 3.68 -0.71 0.01", "C -3.68 0.71 0.00", "C -2.45 -2.83 0.00", "C -1.23 -3.54 0.00", "C -3.68 -0.71 0.00", "C -2.45 -1.42 0.00", "C -2.45 1.42 0.00", "C -1.23 0.71 0.00", "C -2.45 2.83 -0.01", "C 0.00 -2.83 0.01", "C 1.23 -3.54 0.00", "C -1.23 -0.71 0.00", "C 0.00 -1.42 0.01"], "landing_from_above": ["Pb -1.23 -0.71 2.93", "C 0.00 1.42 0.01", "C 1.23 0.71 0.00", "C -1.23 3.54 0.01", "C 0.00 2.84 0.00", "C 2.46 -2.84 0.00", "C 1.23 -0.71 0.01", "C 2.46 -1.42 0.00", "C 2.46 1.42 -0.01", "C 3.68 0.71 -0.01", "C 1.23 3.54 0.00", "C 2.46 2.84 -0.01", "C 3.68 -0.71 -0.01", "C -3.68 0.71 0.00", "C -2.46 -2.84 0.01", "C -1.23 -3.54 0.00", "C -3.69 -0.71 0.01", "C -2.46 -1.42 0.04", "C -2.46 1.42 0.01", "C -1.23 0.71 0.04", "C -2.46 2.84 0.00", "C 0.00 -2.84 0.01", "C 1.23 -3.54 0.00", "C -1.23 -0.71 0.05", "C 0.01 -1.42 0.04"], "top_of_the_path": ["Pb -0.42 -0.72 -0.61", "C 0.03 1.53 0.68", "C 1.31 0.79 0.68", "C -1.22 3.60 0.46", "C 0.02 2.93 0.68", "C 2.41 -2.77 -0.33", "C 1.38 -0.57 0.36", "C 2.48 -1.36 0.05", "C 2.53 1.49 0.68", "C 3.73 0.74 0.46", "C 1.26 3.62 0.70", "C 2.50 2.90 0.70", "C 3.72 -0.67 0.23", "C -3.61 0.70 -0.33", "C -2.55 -2.99 -0.74", "C -1.31 -3.71 -0.74", "C -3.67 -0.73 -0.66", "C -2.64 -1.64 -1.22", "C -2.42 1.47 0.05", "C -1.19 0.91 0.36", "C -2.44 2.89 0.23", "C -0.10 -3.11 -1.22", "C 1.20 -3.54 -0.66", "C -1.66 -1.48 -2.27", "C -0.45 -2.18 -2.27"]}, "run_times": ["relaxation with r²SCAN+rVV10 in our DFT code (2 atoms): 4 s on 8 vCPUs (AMD EPYC).", "starting structures, relaxed by the learned potential PET-MAD-S 1.6 (72 atoms): 62 s on 4 vCPUs (AMD EPYC).", "r²SCAN+rVV10 relaxations in our DFT code, with searches for lower electronic states, 8 runs (72 to 73 atoms): 69 to 649 s each on 16 vCPUs (AMD EPYC, Intel Xeon).", "a search for resting places and paths, by the learned potential PET-MAD-S 1.6 (73 atoms): 639 s on 8 vCPUs (AMD EPYC).", "r²SCAN+rVV10 climbing elastic band in our DFT code, with a search for lower electronic states at its top (73 atoms): 1,297 s on 16 vCPUs (AMD EPYC).", "single points in our DFT code, with searches for lower electronic states, by r²SCAN+rVV10, rev-vdW-DF2, RPBE, 4 runs (1 to 73 atoms): 116 to 347 s each on 16 vCPUs (AMD EPYC).", "HSE06+rVV10 single point in our DFT code, started from r²SCAN+rVV10's, with searches for lower electronic states, 3 runs (1 to 73 atoms): 27 to 29 s each on one H200.", "single points in our DFT code, with searches for lower electronic states, by r²SCAN+rVV10 (72 atoms): 144 s on 16 vCPUs (AMD EPYC).", "HSE06+rVV10 single point in our DFT code, started from r²SCAN+rVV10's, with searches for lower electronic states (72 atoms): 30 s on one H100.", "r²SCAN+rVV10 relaxation of the solid metal in our DFT code (1 atoms): 6 s on 8 vCPUs (AMD EPYC)."]}